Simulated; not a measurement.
{"formula": "PtSn4", "space_group": "Ccce", "property": "Seebeck coefficient against doping and temperature", "of": {"carriers": "electrons"}, "method": {"name": "Boltzmann equation at a constant relaxation time, on HSE06's bands with spin–orbit coupling, as our own script fitted them to its levels and r²SCAN's", "program": "The DFT code and BoltzTraP2 26.3.1", "known_error": "In our tests on five undoped semimetals at 300 K, it had the wrong sign in two, and missed the measured coefficients by 8 to 79 μV/K, while it gave another, Fe₂VAl, a false gap of about 1 eV. In later tests with the DFT code on ScAs and WSi₂, whose bands overlap by over 1 eV, it had the right signs, and missed their small coefficients by up to 7 μV/K. Our only test on a doped crystal whose bands overlap by over 0.1 eV in r²SCAN was Cu₃SbSe₄, which is really a semiconductor, and there it missed measured coefficients by up to 370 μV/K."}, "notes": ["Each mass is that of one parabolic band with as many electrons and the same conductivity or Seebeck coefficient. Those are of the electrons alone, and count the undoped crystal's own among them.", "The values without an axis are for grains of all orientations side by side.", "While one sign of carrier conducts, the coefficient depends on how the relaxation time changes with energy, and not on its length. The second set of values has scattering in proportion to the density of states, which in doped crystals missed measurements by more, nearly always falling short, and sometimes had the wrong sign. Among undoped semimetals it had the measured sign in CoSi, NbP, NbAs, TaAs and ScAs, but on r²SCAN's bands not in Fe₂VAl.", "Doping only moves the Fermi level in the static crystal's bands, which is crude at 10²¹ per cm³. Phonon drag and polarons are left out, and whether the crystal can be so doped or so heated isn't calculated.", "The remaining notes are on the crystal's structure and ground state.", "r²SCAN puts grey tin, the reference for Sn, about 0.1 eV per atom too far below white tin, the metal (against the real difference in Mehl et al., arXiv:2010.07168). So a metal's formation energy can be about 0.1 eV too high for each Sn atom, as our fit to measured intermetallics also finds, with a wide scatter. That changes its energy above the hull only where elemental Sn is a competing phase."], "caution": "Some of these results are doubtful; see the notes after them.", "values": {"seebeck_coefficient_microvolt_per_K": null}, "structure": {"origin_choice": 2, "cell": {"a": 6.464, "b": 11.515, "c": 6.435}, "sites": [["Pt", "4a", 0, 0.25, 0.25], ["Sn", "16i", 0.1679, 0.1241, 0.5848]], "relaxed_in": "r²SCAN", "starting_structure": "a measured one from the Crystallography Open Database"}, "ground_state": {"method": "r²SCAN", "program": "dft", "energy_above_hull_meV_per_atom": 43, "magnetic_order": "none"}, "notes_on_the_results": {"notes": ["The interpolation misses further points by about 21 meV, which is more than our check allows. So the figures are only a guide, and aren't counted as this crystal's values.", "The bands are r²SCAN's, corrected by a fit to HSE06's own levels at 50 k-points. Near the edges the fit misses a point that is left out of it by about 8 meV, on average.", "The bands have an overlap of 0.97 eV, against an overlap of 0.84 eV in r²SCAN with spin–orbit coupling. A narrow gap or an overlap can change much with the method, and these results with it.", "Within 0.3 eV of their bottom, the conduction bands have minima at a point near k = (0.03, 0, 0.07) (2 valleys). Here k is in the reciprocal axes of the conventional cell. Valleys with a barrier of under 15 meV between them count as one.", "BoltzTraP2 interpolated the bands from 752 k-points that symmetry leaves distinct, and misses further points in and around the overlap by about 21 meV.", "If the real crystal has a gap, even HSE06 may leave it too narrow or closed, since the structure was relaxed without one, which can move the bonds that set it.", "The undoped crystal's own electrons and holes change the coefficient by 10 μV/K or more up to 10²¹ per cm³ at 300 K, up to 10²¹ at 600 K and up to 10²¹ at 900 K, and the second set's often at heavier doping and lower temperature too. Those values, of which some even have their sign reversed, hang on the overlap, and on giving electrons and holes the same relaxation time.", "The undoped values hang on the overlap, and the coefficient above all on the assumption that electrons and holes have the same relaxation time. At 300 K the two sets disagree even in its sign, so the bands alone don't settle it.", "The highest power factor is sought among the dopings of 10¹⁷ to 10²¹ per cm³ that give the coefficient the carriers' own sign, and leave the Fermi level within 0.5 eV of the overlap. At 600 and 900 K it is still rising at one of those limits. At 300, 600 and 900 K its coefficient is under 100 μV/K in size, so the carriers' own conduction of heat would leave a poor thermoelectric."]}, "run_times": {"this_property": ["r²SCAN+SOC single point with band energies, 13 runs (10 atoms, 240 k-points): from 23 s (bands at 8 k-points) to 45 s (bands at 86 k-points) on 16 vCPUs (AMD EPYC), summing to 7.6 min.", "Gaussian-process model of a hybrid's correction to the bands, 4 runs: 2 to 3 s each on 4 vCPUs (AMD EPYC), summing to 9 s.", "HSE06+SOC single point with band energies, 4 runs (10 atoms, 3×3×3 k-mesh, light settings): from 7.5 min (bands at 9 k-points) to 8.6 min (bands at 12 k-points) on 32 vCPUs (AMD EPYC), summing to 33 min.", "BoltzTraP2, band interpolation and Boltzmann transport (10 atoms, 11 bands, 752 irreducible k-points): 41 s on 4 vCPUs (AMD EPYC).", "BoltzTraP2, band interpolation and search for valleys (10 atoms, 11 bands, 752 irreducible k-points): 29 s on 4 vCPUs (AMD EPYC).", "Together these used 19 vCPU-hours."]}}